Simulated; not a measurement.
{"formula": "Rh2HfGa", "space_group": "P4/mmm", "property": "plasma frequency and Fermi velocity", "method": {"name": "r²SCAN", "program": "The DFT code and BoltzTraP2 26.3.1", "known_error": "In our tests on 28 metals, its plasma frequencies missed the measured ones by 13% in the median and were mostly too high, most of all in the magnets Fe and FeSn, at 1.7 and 2.6 times the measured."}, "notes": ["BoltzTraP2 interpolated the bands from 294 irreducible k-points. The sums over the Fermi surface are at 300 K, without spin–orbit coupling. The plasma frequency is Drude's, unscreened. All electrons are taken to have one mean free path λ, which isn't calculated. Correlations that make electrons heavier are left out."], "caution": "The crystal's structure or ground state is in some doubt; see the notes after the results.", "values": {"plasma_frequency_eV": 4.4, "rms_fermi_velocity_1e5_m_per_s": 5.69, "resistivity_times_mean_free_path_1e-16_ohm_m2": 14.8, "lowest_plasma_frequency_eV": 2.87, "highest_plasma_frequency_eV": 6.45, "resistivity_times_mean_free_path_along_best_axis_1e-16_ohm_m2": 7.34, "resistivity_times_mean_free_path_along_worst_axis_1e-16_ohm_m2": 30.0}, "structure": {"cell": {"a": 4.189, "c": 3.494}, "sites": [["Rh", "2e", 0, 0.5, 0.5], ["Hf", "1a", 0, 0, 0], ["Ga", "1c", 0.5, 0.5, 0]], "relaxed_in": "r²SCAN", "starting_structure": "a calculated one from the Open Quantum Materials Database"}, "ground_state": {"method": "r²SCAN", "program": "dft", "energy_above_hull_meV_per_atom": 84, "magnetic_order": "none"}, "notes_on_the_results": {"notes": ["The plasma frequency is 2.87 eV in the ab plane and 6.45 along c, with a root mean square of 4.40. On their own k-mesh, these sums have 0.35 states per eV and atom at the Fermi level.", "The resistivity times λ is 30.0 × 10⁻¹⁶ Ω m² in the ab plane and 7.34 along c, with a harmonic mean of 14.8.", "The remaining notes are on the crystal's structure and ground state.", "The crystal lies 84 meV per atom above another structure of this formula, one from OQMD in space group I4/mmm."]}, "run_times": {"this_property": ["r²SCAN single point with band energies, 3 runs (4 atoms, 686 k-points): from 10 s (bands at 125 k-points) to 20 s (bands at 320 k-points) on 4 vCPUs (Intel Xeon), summing to 45 s.", "BoltzTraP2, band interpolation and Boltzmann transport, 2 runs (4 atoms, 5 bands): 7 s (125 irreducible k-points) and 7 s (294 irreducible k-points) on 4 vCPUs (AMD EPYC).", "Together these used 3.9 vCPU-minutes."]}}